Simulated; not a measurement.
{"formula": "La2ScTaO7", "space_group": "Imma", "property": "electric field gradients and quadrupole couplings", "method": {"name": "r²SCAN", "program": "dft", "known_error": "In our tests on 74 crystals, 83 quadrupole couplings of various elements lay typically 10% from the measured ones, and within 25% four times in five, though small ones can be far off."}, "notes": ["The gradients are for atoms at rest. Vzz is the tensor's principal value of largest size. A coupling is the size of eQVzz/h, for the isotope's tabulated quadrupole moment Q (Stone, IAEA, INDC(NDS)-0833, 2021). A site's number counts its element's sites in the structure's order.", "Spin–orbit coupling is left out, which can move the gradients at and beside Ta. In our tests it moved some heavy elements' by next to nothing, and Bi's in Bi₂Se₃ by over half.", "The remaining notes are on the crystal's structure and ground state.", "In a wide-gap oxide of Ti, V, Nb, Ta, Mo or W, the gap in r²SCAN is typically 0 to 15% below the measured edge of absorption, by our tests."], "caution": "Some of these results are doubtful; see the notes after them.", "structure": {"cell": {"a": 7.511, "b": 7.59, "c": 10.667}, "sites": [["La", "4a", 0, 0, 0], ["La", "4c", 0.25, 0.25, 0.25], ["Sc", "4d", 0.25, 0.25, 0.75], ["Ta", "4b", 0, 0, 0.5], ["O", "4e", 0, 0.25, 0.1281], ["O", "4e", 0, 0.25, 0.4371], ["O", "4e", 0, 0.25, 0.8415], ["O", "16j", 0.1931, 0.0375, 0.624]], "relaxed_in": "r²SCAN", "starting_structure": "a guess, made by putting other elements into another crystal's structure, and relaxing or resizing it with learned potentials"}, "values": {"sites": {"La1": {"Vzz_1e21_V_per_m2": -15.1, "asymmetry": 0.99, "isotope": "139La", "quadrupole_coupling_size_MHz": 75.1, "highest_NQR_line_MHz": 14.4}, "La2": {"Vzz_1e21_V_per_m2": -21.8, "asymmetry": 0.63, "isotope": "139La", "quadrupole_coupling_size_MHz": 109, "highest_NQR_line_MHz": 22.3}, "Sc": {"Vzz_1e21_V_per_m2": 3.83, "asymmetry": 0.68, "Vzz_axis": "at 74° to its shortest bond (to O)", "isotope": "45Sc", "quadrupole_coupling_size_MHz": 20.4, "highest_NQR_line_MHz": 4.16}, "Ta": {"Vzz_1e21_V_per_m2": 25.7, "asymmetry": 0.38, "isotope": "181Ta", "quadrupole_coupling_size_MHz": 1967, "highest_NQR_line_MHz": 415}, "O1": {"Vzz_1e21_V_per_m2": 0.41, "asymmetry": 0.78, "isotope": "17O", "quadrupole_coupling_size_MHz": 0.255, "highest_NQR_line_MHz": 0.07}, "O2": {"Vzz_1e21_V_per_m2": -1.5, "asymmetry": 0.0, "isotope": "17O", "quadrupole_coupling_size_MHz": 0.928, "highest_NQR_line_MHz": 0.279}, "O3": {"Vzz_1e21_V_per_m2": 1.29, "asymmetry": 0.88, "isotope": "17O", "quadrupole_coupling_size_MHz": 0.797, "highest_NQR_line_MHz": 0.215}, "O4": {"Vzz_1e21_V_per_m2": 1.55, "asymmetry": 0.35, "isotope": "17O", "quadrupole_coupling_size_MHz": 0.957, "highest_NQR_line_MHz": 0.281}}}, "ground_state": {"method": "r²SCAN", "program": "dft", "energy_above_hull_meV_per_atom": 0, "magnetic_order": "none"}, "notes_on_the_results": {"notes": ["Where the asymmetry is near 1, Vzz's sign and axis say little."]}, "run_times": {"this_property": ["r²SCAN single point with electric field gradients (22 atoms, 5×5×5 k-mesh): 17 s on 4 vCPUs (AMD EPYC)."]}}